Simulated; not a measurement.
{"formula": "AgCuPd2F8", "space_group": "C2/m", "property": "a calculation that gave no result", "of": {"calculation": "magnetocrystalline anisotropy", "settings": {"functional": "r2SCAN", "self-consistent": false}}, "method": {"name": "magnetocrystalline anisotropy, for the crystal as relaxed in r²SCAN+U (U = 3 eV on Cu)", "program": "dft"}, "notes": ["The remaining notes are on the crystal's structure and ground state.", "r²SCAN+U can choose the wrong magnetic order, or give one to a crystal that really has none."], "caution": "The crystal's structure or ground state is in some doubt; see the notes after the results.", "structure": {"cell": {"a": 6.843, "b": 6.615, "c": 7.22, "beta": 95.49}, "sites": [["Ag", "2a", 0, 0, 0], ["Cu", "2c", 0, 0, 0.5], ["Pd", "4i", 0.4836, 0, 0.7369], ["F", "4i", 0.2784, 0, 0.5193], ["F", "4i", 0.3242, 0, 0.0442], ["F", "8j", 0.0077, 0.2018, 0.2747]], "relaxed_in": "r²SCAN+U (U = 3 eV on Cu)", "starting_structure": "a calculated one from the Alexandria database"}, "ground_state": {"method": "r²SCAN+U", "program": "dft", "energy_above_hull_meV_per_atom": 72, "magnetic_order": "ferrimagnetic", "kind_of_order_is_decided_in_this_method": false}, "notes_on_the_results": {"notes": ["The anisotropy is not settled, since the spins' response to spin–orbit coupling could not be solved.", "The remaining notes are on the crystal's structure and ground state.", "The magnetic order is undecided, since the lowest states are too close to rank with confidence.", "The crystal comes out as a metal with its U, which suits insulators: a U favours moments, and an order of charges or orbitals that would open a gap can be missed."]}, "run_times": {"this_calculation": ["r²SCAN single point with force-theorem magnetic anisotropy, stopped by an error (12 atoms, 256 k-points, spin-polarised): 58 s on 16 vCPUs (AMD EPYC)."]}}